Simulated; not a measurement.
{"material": "ZrOs on 4H-SiC(000-1)", "family": "contacts to silicon carbide", "design": {"semiconductor": "4H-SiC", "face": "(000-1)", "contact": "ZrOs"}, "name": "ZrOs on 4H-SiC(000-1)", "semiconductor": "4H-SiC", "semiconductor_face": "(000-1)", "contact": "ZrOs", "contact_structure": "relaxed from COD 1523503", "contact_space_group": "Pm-3m", "spin": "none, so any magnetic order is left out", "terminating_element": null, "segregated_element": null, "method": "Periodic cells of alternating semiconductor and contact, each with two interfaces and its own orientation of the contact, which takes the strain. The learned potential PET-MAD chose each cell's endings and arrangement. Our DFT code then relaxed all but the semiconductor's middle in r²SCAN (PAW, 480 eV). A barrier joins r²SCAN's Fermi level to the bulk's HSE06 band edges through the electrostatic potential in that middle, with spin–orbit coupling in the valence edge. It is the named face's, and the interface energy is the mean of that face's and the opposite one's. The interface energy is against the bulk semiconductor and the strained contact, whose strain energy is the learned potential's, at the chemical potentials given, which are in the middle of any range that is left free, and against the pure element for any added atoms. That with no reservoir has each cell at the potentials that favour it least, of those that the two crystals allow. A relaxation has settled once its forces are under 0.12 eV/Å and the next step promises under 0.03 eV, or once they are under 0.35 eV/Å and two steps have gained under 0.03 eV.", "check_against_measurements": {"summary": "This method failed its comparison with measurements on such contacts. Against 8 published barriers of cleanly laid or reacted contacts on bare 6H-SiC, it was 0.39 eV off (root mean square), and 0.18 eV too high on average. Seven more, on oxygen-covered 3C-SiC, were 0.71 eV too low. Over all 15, the difference between two contacts was 0.51 eV off, which is worse than the 0.41 eV of predicting none, and had the right sign in only 12 of 23 pairs that differ by 0.2 eV or more. Most compounds, and interface energies, are unchecked. The calculated gaps are 0.11 to 0.14 eV under the measured ones in Hara's thesis (Kyoto University). So these values are this method's, and aren't known to be a real contact's.", "properties": {}}, "notes": ["with one cell, the barrier is that of the arrangement found, and another search could give a different one", "on this polar face the barrier is rough, as the potential's slope in the semiconductor's middle is followed in a straight line to the face", "every interface is clean and at 0 K; the search lets the outer 3 to 4 Å of each crystal mix, which for a reactive metal can take up most or all of the contact, as that may be only 11 Å thick", "the search is short and can miss the lowest arrangement, and the barriers have no image lowering or band bending", "the k-mesh is shifted to leave out the zone's centre, so states at a band's very edge aren't sampled; a negative barrier means that the Fermi level lies in the band, and its size is rough", "VASP supplied the band edges' small steps from the k-mesh to the true extrema, and the spin–orbit shift", "the search could add or remove outer atoms, so the element that meets the contact needn't be the one that usually ends this face"], "electron_barrier_eV": 1.72, "hole_barrier_eV": 1.42, "hse06_band_gap_eV": 3.14, "interface_energy_J_per_m2": 2.11, "interface_energy_with_no_reservoir_J_per_m2": 2.45, "values_are": "means over the cells", "cells_without_a_result": 0, "barrier_standard_error_eV": 0.27, "barrier_standard_error_is": "from the 0.27 eV by which such a contact's cells usually scatter", "chemical_potentials_against_the_elements_eV": {"Si": -0.36, "C": -0.36, "Zr": -0.63, "Os": -0.63}, "cells": [{"contact_face": "(111)", "contact_strains_percent": [1.5, 1.5], "area_angstrom2": 57.4, "formula": "C56Os20Si63Zr20", "electron_barrier_eV": 1.72, "hole_barrier_eV": 1.42, "interface_energy_J_per_m2": 2.11, "rough_electron_barrier_at_the_opposite_face_eV": 1.45, "k_mesh": [4, 4, 1], "largest_force_eV_per_angstrom": 0.061, "relaxation_settled": true, "thickest_mixed_layer_angstrom": 1.0, "contact_atoms": 40, "contact_atoms_over_3.6_angstrom_from_the_semiconductors": 22, "structure_from_the_learned_potential": {"lattice_angstrom": [[6.152, 5.327, 0.0], [-7.689, 2.664, 0.0], [2.397, -1.847, 34.887]], "species": ["Zr", "Zr", "Zr", "Os", "Os", "Os", "Zr", "Zr", "Zr", "Si", "Os", "Os", "Si", "Si", "Si", "Si", "Si", "Si", "Si", "C", "C", "C", "C", "C", "C", "C", "Si", "Si", "Si", "Si", "Si", "Si", "Si", "C", "C", "C", "C", "C", "C", "C", "Si", "Si", "Si", "Si", "Si", "Si", "Si", "C", "C", "C", "C", "C", "C", "C", "Si", "Si", "Si", "Si", "Si", "Si", "Si", "C", "C", "C", "C", "C", "C", "C", "Si", "Si", "Si", "Si", "Si", "Si", "Si", "C", "C", "C", "C", "C", "C", "C", "Si", "Si", "Si", "Si", "Si", "Si", "Si", "C", "C", "C", "C", "C", "C", "C", "Si", "Si", "Si", "Si", "Si", "Si", "Si", "C", "C", "C", "C", "C", "C", "C", "Si", "Si", "Si", "Si", "Si", "Si", "Si", "C", "C", "C", "C", "C", "C", "C", "Si", "Si", "Si", "Si", "Si", "Zr", "Zr", "Si", "Os", "Os", "Os", "Zr", "Zr", "Zr", "Os", "Os", "Os", "Zr", "Zr", "Zr", "Os", "Os", "Os", "Zr", "Zr", "Zr", "Os", "Os", "Os", "Zr", "Zr", "Zr", "Os", "Os", "Os"], "cartesian_positions_angstrom": [[1.542, 2.668, -15.18], [-3.072, 1.78, -15.016], [-1.533, 6.221, -14.968], [-0.953, 3.538, -14.084], [3.543, 4.384, -14.086], [-5.662, 2.738, -14.085], [-3.482, 4.42, -13.108], [-0.584, 0.814, -13.107], [0.996, 5.427, -13.111], [1.54, 2.659, -12.673], [-3.082, 1.779, -12.422], [-1.536, 6.221, -12.114], [-4.514, 2.609, -10.475], [-1.636, 2.613, -10.478], [3.076, 5.446, -10.478], [1.538, 2.668, -10.379], [-3.08, 5.355, -10.352], [-0.016, 5.318, -10.352], [-1.516, 7.987, -10.35], [-0.046, 3.518, -9.825], [3.066, 3.615, -9.826], [-6.095, 3.533, -9.824], [-3.078, 3.584, -9.721], [-1.512, 0.881, -9.723], [1.516, 6.202, -9.72], [-1.537, 6.22, -9.719], [-0.016, 3.54, -7.904], [-6.13, 3.548, -7.903], [3.071, 3.576, -7.904], [-3.076, 3.559, -7.856], [-1.533, 0.889, -7.856], [1.535, 6.216, -7.855], [-1.537, 6.218, -7.839], [0.014, 1.772, -7.266], [1.525, 4.433, -7.266], [-4.616, 4.458, -7.266], [4.608, 4.439, -7.246], [0.0, 7.112, -7.246], [-1.533, 4.438, -7.245], [-3.075, 1.778, -7.243], [0.006, 1.777, -5.362], [1.534, 4.437, -5.362], [-4.616, 4.448, -5.362], [4.61, 4.44, -5.35], [-3.076, 1.778, -5.35], [-1.535, 4.44, -5.35], [0.001, 7.11, -5.35], [-6.149, 3.556, -4.722], [3.072, 3.555, -4.722], [-3.078, 3.556, -4.724], [-1.538, 6.218, -4.721], [-1.534, 0.89, -4.724], [0.0, 3.55, -4.722], [1.536, 6.214, -4.724], [-6.152, 3.552, -2.832], [3.076, 3.552, -2.832], [-3.076, 3.552, -2.832], [-1.538, 6.215, -2.832], [-1.538, 0.888, -2.832], [0.0, 3.552, -2.832], [1.538, 6.215, -2.832], [-4.614, 2.664, -2.209], [-3.076, 5.327, -2.209], [-1.538, 2.664, -2.209], [0.0, 5.327, -2.209], [0.0, 0.0, -2.209], [1.538, 2.664, -2.209], [3.076, 5.327, -2.209], [-4.614, 2.664, -0.315], [-3.076, 5.327, -0.315], [-1.538, 2.664, -0.315], [0.0, 5.327, -0.315], [0.0, 0.0, -0.315], [1.538, 2.664, -0.315], [3.076, 5.327, -0.315], [-6.152, 3.552, 0.315], [3.076, 3.552, 0.315], [-3.076, 3.552, 0.315], [-1.538, 6.215, 0.315], [-1.538, 0.888, 0.315], [0.0, 3.552, 0.315], [1.538, 6.215, 0.315], [-6.152, 3.552, 2.203], [3.076, 3.552, 2.203], [-3.076, 3.552, 2.203], [-1.538, 6.215, 2.203], [-1.538, 0.888, 2.203], [0.0, 3.552, 2.203], [1.538, 6.215, 2.203], [0.0, 1.776, 2.826], [1.538, 4.44, 2.826], [-4.614, 4.44, 2.826], [4.614, 4.44, 2.826], [-3.076, 1.776, 2.826], [-1.538, 4.44, 2.826], [0.0, 7.103, 2.826], [-0.004, 1.77, 4.717], [1.541, 4.432, 4.724], [-4.604, 4.44, 4.722], [4.611, 4.445, 4.72], [-3.079, 1.782, 4.727], [-1.546, 4.436, 4.724], [0.006, 7.101, 4.719], [-6.143, 3.553, 5.332], [3.084, 3.552, 5.373], [-3.08, 3.553, 5.376], [-1.541, 6.221, 5.351], [-1.548, 0.887, 5.354], [-0.003, 3.547, 5.338], [1.541, 6.203, 5.362], [-1.544, 6.24, 7.228], [-6.098, 3.536, 7.209], [-0.043, 3.52, 7.219], [1.552, 6.218, 7.254], [-1.545, 0.922, 7.254], [3.095, 3.551, 7.269], [-3.089, 3.505, 7.304], [0.016, 0.042, 7.803], [-0.014, 5.322, 7.828], [1.551, 2.671, 7.817], [-1.549, 2.659, 7.885], [-4.627, 2.632, 7.901], [-3.062, 5.325, 7.895], [3.09, 5.302, 7.912], [0.163, 0.523, 9.614], [-0.377, 5.004, 9.632], [1.223, 2.59, 9.637], [-2.746, 5.189, 9.755], [3.09, 5.44, 9.833], [-5.108, 2.059, 10.14], [-1.568, 2.585, 10.302], [3.308, 3.391, 11.188], [1.105, 4.35, 11.316], [5.151, 5.017, 11.412], [-3.73, 3.7, 11.572], [1.293, 1.614, 12.306], [-1.593, 5.283, 12.375], [2.915, 6.204, 12.484], [-1.173, 2.604, 13.238], [0.366, 7.046, 13.274], [3.397, 3.482, 13.477], [5.49, 5.254, 14.275], [0.862, 4.351, 14.277], [-3.751, 3.509, 14.318], [-1.686, 5.258, 15.171], [1.36, 1.698, 15.164], [2.916, 6.158, 15.209], [-1.17, 2.593, 16.125], [0.344, 7.034, 16.127], [3.423, 3.494, 16.179], [5.48, 5.259, 17.067], [0.858, 4.37, 17.07], [-3.752, 3.484, 17.05], [-1.675, 5.268, 18.029], [1.354, 1.718, 18.031], [2.911, 6.134, 18.028], [-1.163, 2.588, 18.956], [0.329, 7.016, 18.959], [3.417, 3.512, 18.97]]}, "structure_relaxed_in_r2scan": {"lattice_angstrom": [[6.152, 5.327, 0.0], [-7.689, 2.664, 0.0], [2.415, -1.837, 34.939]], "species": ["Zr", "Zr", "Zr", "Os", "Os", "Os", "Zr", "Zr", "Zr", "Si", "Os", "Os", "Si", "Si", "Si", "Si", "Si", "Si", "Si", "C", "C", "C", "C", "C", "C", "C", "Si", "Si", "Si", "Si", "Si", "Si", "Si", "C", "C", "C", "C", "C", "C", "C", "Si", "Si", "Si", "Si", "Si", "Si", "Si", "C", "C", "C", "C", "C", "C", "C", "Si", "Si", "Si", "Si", "Si", "Si", "Si", "C", "C", "C", "C", "C", "C", "C", "Si", "Si", "Si", "Si", "Si", "Si", "Si", "C", "C", "C", "C", "C", "C", "C", "Si", "Si", "Si", "Si", "Si", "Si", "Si", "C", "C", "C", "C", "C", "C", "C", "Si", "Si", "Si", "Si", "Si", "Si", "Si", "C", "C", "C", "C", "C", "C", "C", "Si", "Si", "Si", "Si", "Si", "Si", "Si", "C", "C", "C", "C", "C", "C", "C", "Si", "Si", "Si", "Si", "Si", "Zr", "Zr", "Si", "Os", "Os", "Os", "Zr", "Zr", "Zr", "Os", "Os", "Os", "Zr", "Zr", "Zr", "Os", "Os", "Os", "Zr", "Zr", "Zr", "Os", "Os", "Os", "Zr", "Zr", "Zr", "Os", "Os", "Os"], "cartesian_positions_angstrom": [[1.551, 2.662, -15.196], [-3.066, 1.8, -15.085], [-1.533, 6.223, -15.005], [-0.997, 3.573, -14.141], [3.588, 4.442, -14.159], [-5.652, 2.694, -14.183], [-3.494, 4.425, -13.131], [-0.585, 0.807, -13.134], [1.01, 5.496, -13.118], [1.453, 2.766, -12.667], [-3.064, 1.818, -12.477], [-1.543, 6.221, -12.096], [-4.506, 2.603, -10.493], [-1.63, 2.592, -10.49], [3.07, 5.451, -10.502], [1.533, 2.67, -10.368], [-3.079, 5.333, -10.335], [0.003, 5.308, -10.344], [-1.529, 7.996, -10.338], [-0.049, 3.516, -9.81], [3.072, 3.607, -9.827], [-6.098, 3.531, -9.828], [-3.071, 3.57, -9.714], [-1.521, 0.871, -9.705], [1.518, 6.204, -9.709], [-1.532, 6.215, -9.748], [-0.017, 3.536, -7.897], [-6.131, 3.544, -7.902], [3.073, 3.571, -7.903], [-3.078, 3.556, -7.852], [-1.53, 0.884, -7.849], [1.533, 6.207, -7.852], [-1.536, 6.214, -7.835], [0.015, 1.768, -7.256], [1.527, 4.427, -7.258], [-4.616, 4.454, -7.26], [4.612, 4.432, -7.244], [-0.002, 7.108, -7.244], [-1.533, 4.439, -7.243], [-3.076, 1.774, -7.236], [0.007, 1.775, -5.358], [1.535, 4.433, -5.359], [-4.617, 4.445, -5.359], [4.61, 4.436, -5.348], [-3.076, 1.776, -5.348], [-1.534, 4.438, -5.347], [-0.0, 7.108, -5.348], [-6.149, 3.553, -4.721], [3.073, 3.552, -4.721], [-3.078, 3.554, -4.724], [-1.538, 6.216, -4.72], [-1.535, 0.887, -4.724], [-0.0, 3.548, -4.721], [1.536, 6.212, -4.724], [-6.152, 3.552, -2.832], [3.076, 3.552, -2.832], [-3.076, 3.552, -2.832], [-1.538, 6.215, -2.832], [-1.538, 0.888, -2.832], [0.0, 3.552, -2.832], [1.538, 6.215, -2.832], [-4.614, 2.664, -2.209], [-3.076, 5.327, -2.209], [-1.538, 2.664, -2.209], [0.0, 5.327, -2.209], [0.0, 0.0, -2.209], [1.538, 2.664, -2.209], [3.076, 5.327, -2.209], [-4.614, 2.664, -0.315], [-3.076, 5.327, -0.315], [-1.538, 2.664, -0.315], [0.0, 5.327, -0.315], [0.0, 0.0, -0.315], [1.538, 2.664, -0.315], [3.076, 5.327, -0.315], [-6.152, 3.552, 0.315], [3.076, 3.552, 0.315], [-3.076, 3.552, 0.315], [-1.538, 6.215, 0.315], [-1.538, 0.888, 0.315], [0.0, 3.552, 0.315], [1.538, 6.215, 0.315], [-6.152, 3.552, 2.203], [3.076, 3.552, 2.203], [-3.076, 3.552, 2.203], [-1.538, 6.215, 2.203], [-1.538, 0.888, 2.203], [0.0, 3.552, 2.203], [1.538, 6.215, 2.203], [0.0, 1.776, 2.826], [1.538, 4.44, 2.826], [-4.614, 4.44, 2.826], [4.614, 4.44, 2.826], [-3.076, 1.776, 2.826], [-1.538, 4.44, 2.826], [0.0, 7.103, 2.826], [-0.006, 1.765, 4.715], [1.54, 4.431, 4.725], [-4.609, 4.438, 4.722], [4.608, 4.439, 4.72], [-3.08, 1.778, 4.727], [-1.552, 4.436, 4.723], [0.003, 7.101, 4.724], [-6.146, 3.554, 5.334], [3.083, 3.546, 5.371], [-3.086, 3.553, 5.373], [-1.544, 6.22, 5.355], [-1.55, 0.879, 5.348], [-0.009, 3.544, 5.321], [1.539, 6.2, 5.363], [-1.541, 6.235, 7.237], [-6.107, 3.536, 7.217], [-0.058, 3.516, 7.19], [1.544, 6.22, 7.261], [-1.553, 0.912, 7.246], [3.087, 3.543, 7.272], [-3.097, 3.494, 7.299], [0.014, 0.041, 7.811], [-0.018, 5.312, 7.823], [1.533, 2.679, 7.81], [-1.562, 2.641, 7.867], [-4.637, 2.63, 7.91], [-3.061, 5.317, 7.903], [3.085, 5.294, 7.914], [0.202, 0.53, 9.622], [-0.333, 4.87, 9.613], [1.08, 2.727, 9.604], [-2.733, 5.12, 9.747], [3.123, 5.41, 9.819], [-5.11, 2.033, 10.164], [-1.566, 2.551, 10.286], [3.336, 3.392, 11.172], [1.159, 4.389, 11.386], [5.173, 5.023, 11.43], [-3.752, 3.713, 11.57], [1.302, 1.652, 12.267], [-1.555, 5.321, 12.335], [2.936, 6.248, 12.449], [-1.174, 2.649, 13.286], [0.386, 7.094, 13.309], [3.425, 3.502, 13.475], [5.5, 5.282, 14.248], [0.882, 4.393, 14.262], [-3.739, 3.544, 14.302], [-1.675, 5.297, 15.179], [1.384, 1.744, 15.167], [2.927, 6.184, 15.215], [-1.151, 2.618, 16.125], [0.361, 7.069, 16.131], [3.444, 3.519, 16.191], [5.503, 5.288, 17.045], [0.879, 4.401, 17.08], [-3.729, 3.512, 17.057], [-1.66, 5.29, 18.029], [1.383, 1.743, 18.03], [2.93, 6.153, 18.023], [-1.151, 2.614, 18.955], [0.361, 7.049, 18.956], [3.448, 3.513, 18.986]]}}], "notes_on_the_results": {"notes": ["the search could add or remove atoms at the chemical potentials given, as if from a reservoir, and the interface energy includes what that gained; had the two crystals been their only source, with pure elements left over, the same cells would give 2.45 J/m², or less if those elements reacted in turn"]}, "run_times": ["structure search with the learned potential PET-MAD, 2 runs (159 to 188 atoms): 917 to 988 s each on 16 vCPUs (AMD EPYC).", "r²SCAN relaxation in our DFT code (159 atoms): 101 s on 16 vCPUs (AMD EPYC).", "r²SCAN single point in our DFT code (159 atoms): 575 s on 16 vCPUs (AMD EPYC)."]}